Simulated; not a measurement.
{"formula": "Zn", "space_group": "R-3m", "property": "optical response and colour of a metal", "method": {"name": "r²SCAN", "program": "dft", "known_error": "In our tests on 21 metals, its reflectance near 633 nm missed the measured one by 4 percentage points in the median, but by 19 to 28 in copper, TiN and AuAl₂, and in an earlier test by 38 in VN."}, "notes": ["The spectrum is that of independent particles, without local fields or spin–orbit coupling. The free electrons' damping isn't calculated, but taken as 0.1 eV. The transitions between bands are smeared by 0.1 eV, and their lifetimes, which would smooth peaks and dips, are left out.", "A reflectance is a flat surface's at normal incidence, and the colour is that of its mirror reflection in daylight. They and ε are means over polarisations. The film is free-standing and has that mean ε, and the sunlight is AM1.5G. The sphere is far smaller than the wavelength, and a value for a range is a mean over photon energy.", "The lowest plasmon is taken as the first energy at which ε₁ rises through zero with an ε₂ under 2, or under 5 if that zero is sharp. The strongest peak of energy loss can lie far higher. Over 8 eV ε₁ often grazes zero, so the plasmon can be many eV wide, and another zero could have counted. Its energy hasn't been tested against measurement."], "values": {"unscreened_plasma_energy_of_free_electrons_eV": 9.05, "least_unscreened_plasma_energy_over_polarisations_eV": 8.43, "polarisation_of_plasmon_and_onset": "along c", "lowest_plasmon_eV": 11.93, "interband_onset_eV": null, "reflectance_percent": {"450 nm": 83, "550 nm": 75, "633 nm": 72, "650 nm": 71}, "permittivity_at_633_nm": {"ε1": -9.5, "ε2": 53}, "interband_ε2": {"0.5 eV": 12, "0.75 eV": 3.0, "1 eV": 1.2, "1.25 eV": 3.5, "1.5 eV": 32, "2 eV": 51, "3 eV": 13, "5 eV": 2.0}, "plasmonic_quality_−ε1/ε2_at_633_nm": 0.18, "colour_CIELAB": {"L*": 90, "a*": 0, "b*": -6, "C*": 6}, "sunlight_absorbed_by_an_opaque_piece_percent": 23, "daylight_through_a_10_nm_film_percent": 6, "width_of_hyperbolic_range_eV": 0.0, "absorption_of_a_small_sphere_in_water_um2_per_um3": {"400 to 700 nm": 4.7, "700 to 1350 nm": 3.9}, "mean_interband_ε2_from_800_to_2500_nm": 7.9}, "measured": ["Measured on Zn (P63/mmc): plasma energy 10.01 eV.", "Measured on Zn (P63/mmc): plasma energy 10 eV."], "structure": {"cell": {"a": 2.593, "c": 22.573}, "sites": [["Zn", "3a", 0, 0, 0], ["Zn", "6c", 0, 0, 0.2217]], "relaxed_in": "r²SCAN", "starting_structure": "a calculated one from the Open Quantum Materials Database"}, "ground_state": {"method": "r²SCAN", "program": "dft", "energy_above_hull_meV_per_atom": 7, "magnetic_order": "none"}, "notes_on_the_results": {"notes": ["The free electrons' plasma energy is 9.05 eV (8.4 across c and 10.2 along c). The plasmon is given for light polarised along c, where the crystal conducts best. That polarisation's ε₁ first rises through zero at 1.34 eV, but with an ε₂ of 18 that is too damped to count as a plasmon. The lowest zero that is sharp, or has little loss, is the plasmon at 11.93 eV.", "Up to 8 eV, the mean ε₂ of the transitions between bands has a local peak of 52 at 1.9 eV. For light polarised along c, the ε₂ of the transitions between bands is already over 1 at 0.3 eV, the lowest energy that is looked at, so no onset is given. But it falls under 1 higher up. Counting only energies below 5 eV, it stays there longest from 0.52 eV, and that stretch ends at 1.21 eV. A clear window, in which it stays under 1 just above the plasmon, is looked for only where the plasmon lies under 5 eV.", "At 633 nm, by axis, ε is 2.0 + 57i across c and −33 + 44i along c. Depending on the polarisation, it reflects 68% across c and 79% along c, a contrast of 10 points by the unrounded values.", "Between 0.5 and 5 eV, a small sphere of it in water absorbs with its most prominent peak at 1.28 eV, where its cross-section for each volume is 12 μm² per μm³ and ε is −2.8 + 9.0i for the polarisation that absorbs most. By 5 eV that cross-section has risen further, to 60. The sphere's plasmon needs ε₁ near −3.5 and a small ε₂.", "From 1.55 eV to 1.98 eV, ε₁ is negative for one polarisation and positive for another. But to count as hyperbolic it has to be larger in size than ε₂ in both, and no such range is 0.05 eV wide. Within that stretch it comes nearest at 1.72 eV, where ε is 17 + 44i across c and −22 + 58i along c.", "The remaining notes are on the crystal's structure and ground state.", "Another structure of this formula, a measured one (COD 9008522) in space group P6_3/mmc, lies 7 meV per atom below the crystal."]}, "run_times": {"this_property": ["r²SCAN single point with independent-particle optics (3 atoms, 1,568 k-points, 34 bands, k·p interpolation between the k-points): 42 s on 4 vCPUs (Intel Xeon)."]}}